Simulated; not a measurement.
{"formula": "C4H10CuN2O4", "space_group": "C2/m", "property": "band gap", "method": {"name": "HSE06, without phonons or spin–orbit coupling", "program": "dft", "known_error": "In our tests on nine magnetic oxides of copper, HSE06's gap was always wider than the measured one, by 1.4 eV on average."}, "notes": ["Whether the gap is direct is judged in the zone of the magnetic cell, which is twice as large as the crystal's primitive cell and folds its bands.", "Excitations within a partly filled d shell can absorb light far below this gap.", "The remaining notes are on the crystal's structure and ground state.", "r²SCAN binds monovalent Cu in oxides too weakly against divalent Cu and the metal, by about 0.1 eV for each Cu atom in our test against measurement. So it makes Cu₂O unstable against CuO and Cu, though the real one is stable.", "r²SCAN+rVV10 can choose the wrong magnetic order, or give one to a crystal that really has none."], "structure": {"cell": {"a": 13.462, "b": 7.116, "c": 8.652, "beta": 124.09}, "sites": [["N", "8j", 0.1667, 0.2236, 0.1714], ["H", "8j", 0.0853, 0.3785, 0.6728], ["H", "8j", 0.109, 0.1207, 0.5517], ["H", "8j", 0.0884, 0.1721, 0.1467], ["H", "8j", 0.1813, 0.1582, 0.0809], ["H", "8j", 0.2311, 0.1774, 0.3026], ["Cu", "4i", 0.341, 0, 0.8554], ["C", "4i", 0.067, 0, 0.5719], ["C", "4i", 0.1002, 0, 0.7709], ["C", "4i", 0.4352, 0, 0.6519], ["C", "4i", 0.473, 0, 0.3962], ["O", "4i", 0.0208, 0, 0.8023], ["O", "4i", 0.2129, 0, 0.9034], ["O", "4i", 0.3256, 0, 0.5277], ["O", "4i", 0.478, 0, 0.8264]], "relaxed_in": "r²SCAN+rVV10", "starting_structure": "a measured one from the Crystallography Open Database"}, "values": {"band_gap_eV": 4.13, "gap_type": "direct", "least_direct_gap_eV": 4.13, "sizes_of_the_largest_moments_within_atomic_spheres_μB": {"Cu": 0.73}}, "ground_state": {"method": "r²SCAN+rVV10", "program": "dft", "energy_above_hull_meV_per_atom": 97, "band_gap_eV": 1.8, "magnetic_order": "antiferromagnetic"}, "notes_on_the_results": {"notes": ["The remaining notes are on the crystal's structure and ground state.", "Its volume ends 6% smaller than in the measured structure from which it began. The calculation leaves out thermal and zero-point expansion."]}, "run_times": {"this_property": ["HSE06 single point with band energies (84 atoms, 12 k-points, bands at 6 k-points, spin-polarised): 2.1 min on 32 vCPUs (AMD EPYC)."]}}